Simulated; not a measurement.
{"formula": "BaB2O4", "space_group": "R3c", "property": "Pockels effect", "method": {"name": "r²SCAN perturbation theory for χ⁽²⁾, the Raman tensors, the Born charges and the vibrations at Γ, in a clamped cell at 0 K and at low optical frequency", "program": "The DFT code, with our own scripts for combining those by Veithen, Gonze and Ghosez's formula", "known_error": "In our tests on ten bulk crystals with gaps over 1.5 eV in r²SCAN, a main entry was typically 16% from the measured one and 0.6 to 1.3 times it, but three or four times off against films of AlN and GaN, and other entries were rougher."}, "notes": ["r is in Voigt's notation, with x along a and z along c. Symmetry gives the entries that aren't listed, and all change sign in the inverted crystal.", "Each largest value is over all polarisations of the light and directions of the field. The field's sense, which isn't given, is the one that makes r positive, and its parts' signs follow that.", "A field E changes the refractive index n by −n³rE/2.", "The remaining notes are on the crystal's structure and ground state.", "A real form can lie above another if it is made at high pressure or temperature. DFT can also misrank two forms, as r²SCAN puts rutile above anatase, and hcp Co above bcc.", "The gap in r²SCAN is typically 20 to 30% too narrow, by our tests."], "values": {"largest_r_pm_per_V": 2.98, "largest_n3r_pm_per_V": 14.1, "largest_n3r_over_the_permittivity_along_the_field_pm_per_V": 1.95, "of_the_largest_r": {"light_polarised": "at θ = 82° from z and φ = 30° from x", "field": "at θ = 89° from z and φ = −150° from x", "electrons_part_pm_per_V": 1.22, "ions_part_pm_per_V": 1.76, "clamped_permittivity_along_the_field": 7.21, "vibrations_that_give_most": [{"frequency_cm-1": 158, "part_pm_per_V": 0.97, "kinetic_energy": "55% on O, 33% on Ba and 12% on B"}]}, "r_pm_per_V": {"r22": 2.93, "r51": -0.39, "r13": 0.05, "r33": -0.02}, "electrons_parts_pm_per_V": {"r22": 1.24, "r51": -0.02, "r13": -0.02, "r33": 0.05}, "ions_parts_pm_per_V": {"r22": 1.69, "r51": -0.37, "r13": 0.06, "r33": -0.07}, "refractive_indices_for_light_polarised": {"across c": 1.679, "along c": 1.561}}, "measured": ["The measured refractive index is 1.539, for light of 1,045 nm polarised along c (quoted by Sun et al., Molecules, 2023).", "The measured refractive index is 1.655, for light of 1,045 nm polarised in the basal plane (quoted by Sun et al., Molecules, 2023).", "An index that is measured with visible or near-infrared light lies above its long-wavelength limit, and the more so the nearer the light is to the gap.", "Measured: refractive index 1.6707 (single crystal, in the basal plane).", "Measured: refractive index 1.5555 (β, single crystal, along c).", "Measured: refractive index 1.6551 (at 1064 nm, in the basal plane).", "Measured: refractive index 1.542 (β, single crystal, at 1064 nm, along c, 298 K).", "Measured: refractive index 1.6749 (β, single crystal, in the basal plane).", "Measured: refractive index 1.55 (β, single crystal, at 532 nm, along c, 293 K)."], "structure": {"cell": {"a": 12.57, "c": 12.701}, "sites": [["Ba", "18b", 0.0032, 0.3601, 0], ["B", "18b", 0.1232, 0.0221, 0.1382], ["B", "18b", 0.1296, 0.0426, 0.8761], ["O", "18b", 0.0218, 0.1186, 0.6357], ["O", "18b", 0.0413, 0.1241, 0.3782], ["O", "18b", 0.1417, 0.4288, 0.8116], ["O", "18b", 0.1696, 0.4177, 0.5374]], "relaxed_in": "r²SCAN", "starting_structure": "a measured one from the Crystallography Open Database"}, "ground_state": {"method": "r²SCAN", "program": "dft", "energy_above_hull_meV_per_atom": 8, "magnetic_order": "none"}, "notes_on_the_results": {"notes": ["The electrons' response keeps r²SCAN's own gap, which is about 5.5 eV on its k-mesh, though a mesh can miss the band edges. The cell is clamped, as above its acoustic resonances, so the part that a piezoelectric strain adds is left out.", "The product n³r is largest for about the same light and field as r.", "The ratio of n³r to the clamped permittivity along the field is largest for about the same light and field as r.", "The remaining notes are on the crystal's structure and ground state.", "The crystal lies 8 meV per atom above another structure of this formula, one from our own calculations in space group P2_1/c."]}, "run_times": {"this_property": ["r²SCAN DFPT Raman tensors and χ⁽²⁾ with their ground state (42 atoms, 2×2×2 k-mesh, 3×3×3 k-mesh for the density and further k-points of its own for the field's response): 2.1 min on 16 vCPUs (AMD EPYC).", "r²SCAN DFPT Γ-point phonons, permittivity and Born charges with their ground state (42 atoms, 3×3×3 k-mesh, further k-points of its own for the field's response): 3.2 min on 16 vCPUs (AMD EPYC).", "Together these used 86 vCPU-minutes."]}}